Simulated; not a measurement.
{"kind": "the pinning of a ferroelectric domain wall by a point defect", "material": "ZrO₂", "phase": "the polar orthorhombic phase (Pca2₁), with its long axis a, its polar and spacer layers of oxygen stacked along b, and its polar axis c. Its non-polar parent is taken as the cubic fluorite", "condition": "on its own relaxed lattice", "wall": "180° wall on (010), with the tetragonal pattern reversed and the polar layers in register, which is locally Pbca", "domains": "B is A under the operation (a,b,−c) about a cation's site of the cubic fluorite. The tetragonal pattern is the oxygen columns' alternating shift along a.", "route": "As the wall moves, the threefold oxygens pass through the cations' plane, into the next tetrahedron along c. A layer that is half switched shears towards the monoclinic phase, and isn't counted as a form of this wall.", "defect": "Al in place of Zr paired with a vacancy of O, with a charge of +1", "site": "at (0, 0, 0) and (0.25, −0.25, −0.25) of the non-polar parent's cell. The oxygen's site has 3 cation neighbours in A and 3 in B", "method": "Plane-wave PAW DFT at 0 K, with no applied field and no zero-point energy, in our DFT code, whose builds are named with the runs below. The main method is r²SCAN+rVV10, on whose forces the structures were relaxed. The periodic cell has 168 sites and two walls, and is 35 Å long. Its vectors are held at the clean cell's, midway through a step. The defect repeats every 7.3 Å along the wall, one to 54 Å², and every energy is for that area. A uniform background balances its charge, with no correction. Its images make a charged sheet, whose field can attract a wall that is more polarisable than a domain. One wall was put at 4 places, 5.1 Å apart. At each, the defect began on its own site, wherever the switching had carried that, and its diffusion wasn't searched. Deep in a domain the defect lies 12.0 Å or more from either wall. Each time DFT relaxed it, the learned potential PET-MAD then relaxed 11 shaken copies, and DFT tried the lowest other forms that it found, and those from the wall's other places, if any. PET-MAD also relaxed up to 26 starts each time with one nearby oxygen moved by about 1 Å. DFT tried up to three low forms from those, and any like forms from the other places, short of a hop, which lowered none of the structures. Switching carries one part of the defect along, and a wall that leaves it behind wasn't calculated. A wall's stated distance leaves out any slide or lean of under a fifth of a step. At its lowest place, the host's moves and any empty site count from a clean cell whose wall lies only about there, which can shift them by 0.1 Å or more. A climbing elastic band joins each place to the next. It began on the clean wall's path, and on another too where PET-MAD found a lower one from other orders of the moving rows. The values in r²SCAN, PBEsol, LDA and HSE06 are single points on the main method's structures, stretched to each one's own lattice, which tend to agree better than separate relaxations would. VASP 6.6.1 repeated the main method's points, with its own PAW potentials at 600 eV. Our DFT code's energies are on a shifted 2×2×1 k-mesh, at a cutoff of 540 eV (510 in HSE06). Its search for lower electronic states was on for each of those points, which were closed shells, without spin.", "numerical_checks": "For 55 cases in AlN, GaN and ZnO, a cell of 1.5 or 2 times the area, with longer columns, changed 54 bindings by 0.012 eV on average (7% of their mean size, and 0.15 eV at most, though some under 0.04 eV rose by half or more), and one by 0.22 eV, or 46% (GaN's N vacancy with a charge of +3, which took another form in the wider cell). But the barrier through the defect, less the clean wall's, fell in 46 of the 47 that have one, on average by about 100% of its mean size, and in nine enough to change its sign. For three defects in PbTiO₃, at 2.25 times the area, those two changes were 27% and 87%. For six at HfO₂'s Pbca wall, at twice the area, they were 7% and 104%, and for a charged vacancy the second changed sign. At another of HfO₂'s (010) walls three bindings fell by 8 to 38%, most for a charged vacancy that had held the wall partway through a step. So barriers, and such bindings, hold only for the cell that is named. Other walls of fluorites, and the niobates, hadn't been compared so. In 16 cases VASP's bindings on the same structures differed by 4% on average. Three times as many shaken copies changed none of 15 defects in AlN, HfO₂ and PbTiO₃ by over 1 meV, but shakes can miss a lower form altogether. Only fluorites can have had such starts, and the method says if they did. ", "series": ["The 180° wall on (010), with the tetragonal pattern reversed and the polar layers in register, which is locally Pbca, moving so that the threefold oxygens pass through the cations' plane, into the next tetrahedron along c, in ZrO₂, on its own relaxed lattice, with a defect at (0, 0, 0) and (0.25, −0.25, −0.25) of the non-polar parent's cell, in a supercell of 168 sites, changing the defect", "The 180° wall on (010), with the tetragonal pattern reversed and the polar layers in register, which is locally Pbca, moving so that the threefold oxygens pass through the cations' plane, into the next tetrahedron along c, with Al in place of a cation paired with a vacancy of O, with a charge of +1, at (0, 0, 0) and (0.25, −0.25, −0.25) of the non-polar parent's cell, in a supercell of 168 sites, changing the crystal"], "lab_check": "No measured wall energy, barrier or binding energy was found for HfO₂ or ZrO₂, so these values are unchecked. Of the first twelve 180° walls calculated in Hf₀.₅Zr₀.₅O₂, the main method's lowest is the one that is locally Pbca, which is the one that has been imaged (PMC8814215). That is a weak test, since earlier calculations agree. A preprint's line scans find more La at two of HfO₂'s walls than in the domains (arXiv:2603.15041), and our mark, set beforehand, was that La paired with a vacancy binds by over 0.05 eV at more than half of the walls. It does so at four of the six that were calculated, one of them by only 0.07 eV, and the other two give no binding, since the vacancy hops. That too is weak, as it tests only a sign, and our rule for telling a hop was settled after those runs.", "doubts": ["Some of these results are doubtful; see the notes after them."], "frame": "The wall lies in the xy plane, with the domain A above it and B below, and a step moves it upwards, so that B grows. From the non-polar parent, A's cations are shifted against its anions towards +x, and B's towards −x, and at a 90° wall both towards +z as well. A row is a line of atoms along x.", "meanings": "The binding energy is how far the lowest of the wall's places lies below the defect deep in the domain that it prefers. It's about zero or negative for a defect that repels the wall. It's counted from the named site, and another may be far lower even in a domain. The highest climb is the largest rise from any place to a later one as the wall passes, where steps beyond those calculated are taken to have the clean barrier.", "binding_energy_eV": {"r²SCAN+rVV10": -0.006, "r²SCAN": -0.005, "PBEsol": -0.004, "LDA": -0.006, "HSE06": -0.005, "r²SCAN+rVV10 in VASP": -0.007}, "energy_deep_in_B_less_that_deep_in_A_eV": {"r²SCAN+rVV10": 0.446, "r²SCAN": 0.432, "PBEsol": 0.471, "LDA": 0.469, "HSE06": 0.459, "r²SCAN+rVV10 in VASP": 0.443}, "clean_wall's_barrier_eV": {"r²SCAN+rVV10": 0.656, "r²SCAN": 0.688, "PBEsol": 0.65, "LDA": 0.69, "HSE06": 0.768, "r²SCAN+rVV10 in VASP": 0.653}, "highest_climb_to_pass_the_defect_upwards_and_downwards_eV": {"r²SCAN+rVV10": [1.591, 1.145], "r²SCAN": [1.598, 1.167], "PBEsol": [1.522, 1.052], "LDA": [1.615, 1.146], "HSE06": [1.695, 1.236], "r²SCAN+rVV10 in VASP": [1.595, 1.152]}, "agreement": "Every method puts the defect's binding energy to the wall within 0.02 of zero. The methods agree on the sign of the highest climb to pass the defect, in the harder direction, less the clean wall's barrier, and span 7% of the largest value.", "as_the_wall_passes": {"states": ["defect deep in A", "wall 8.2 Å below the pair's middle", "top of band 1", "wall 3.2 Å below the pair's middle", "top of band 2", "wall 1.9 Å above the pair's middle", "top of band 3", "wall 6.9 Å above the pair's middle", "defect deep in B"], "energies_eV": {"r²SCAN+rVV10": [0.0, 0.006, 0.765, 0.064, 1.219, 0.908, 1.591, 0.532, 0.446], "r²SCAN": [0.0, 0.005, 0.8, 0.061, 1.209, 0.876, 1.598, 0.519, 0.432], "PBEsol": [0.0, 0.004, 0.734, 0.045, 1.119, 0.855, 1.522, 0.541, 0.471], "LDA": [0.0, 0.006, 0.771, 0.051, 1.186, 0.917, 1.615, 0.537, 0.469], "HSE06": [0.0, 0.005, 0.878, 0.061, 1.25, 0.89, 1.695, 0.542, 0.459], "r²SCAN+rVV10 in VASP": [0.0, 0.007, 0.763, 0.066, 1.225, 0.914, 1.595, 0.531, 0.443]}}, "in_r²SCAN+rVV10": {"clean_wall_energy_mJ_per_m2": -23, "single_domain": {"lattice_Å": {"a": 5.271, "b": 5.06, "c": 5.083}, "change_of_polarisation_as_the_wall_passes_by_Berry_phases_µC_per_cm2": 132.8}, "deep_in_A": {"Al in place of Zr": {"distances_to_the_nearest_counter_ions_Å": [1.9, 1.91, 1.95, 2.05, 2.08, 2.1, 3.31, 3.38], "Bader_charge": 2.59}, "a vacancy of O": {"distances_of_the_nearest_counter_ions_from_the_empty_site_Å": [2.27, 2.35, 2.42, 3.17]}, "from_the_first_part_to_the_second_Å": [-2.04, 0.58, -1.15], "furthest_move_of_a_host_atom": "O, by 0.41 Å"}, "deep_in_B": {"Al in place of Zr": {"distances_to_the_nearest_counter_ions_Å": [1.85, 1.87, 1.88, 1.88, 2.36, 2.66, 2.74, 2.78], "Bader_charge": 2.59}, "a vacancy of O": {"distances_of_the_nearest_counter_ions_from_the_empty_site_Å": [2.1, 2.3, 2.35, 3.25]}, "from_the_first_part_to_the_second_Å": [-3.28, 0.72, -0.93], "furthest_move_of_a_host_atom": "O, by 1.08 Å"}, "at_the_lowest_of_the_wall's_places": {"Al in place of Zr": {"distances_to_the_nearest_counter_ions_Å": [1.9, 1.91, 1.95, 2.05, 2.08, 2.1, 3.32, 3.39], "Bader_charge": 2.59}, "a vacancy of O": {"distances_of_the_nearest_counter_ions_from_the_empty_site_Å": [2.27, 2.35, 2.42, 3.17]}, "from_the_first_part_to_the_second_Å": [-2.05, 0.57, -1.15], "furthest_move_of_a_host_atom": "O, by 0.40 Å"}}, "from_the_last_filled_level_to_the_first_empty_one_on_the_k-mesh_deep_in_A_deep_in_B_and_at_the_lowest_place_eV": {"about": "The charged sheet bends the bands across this cell, which can narrow these by 1 eV or more, and in a squat cell its images can widen them. So they're neither the crystal's gap nor a lone defect's level.", "r²SCAN+rVV10": [3.98, 3.83, 3.96], "HSE06": [5.07, 4.9, 5.06], "with_the_walls_and_no_defect": {"r²SCAN+rVV10": 4.53, "HSE06": 5.66}}, "structure_in_r²SCAN+rVV10": {"about": "The atoms within 3.9 Å of the first-named part of the defect at the lowest of the wall's places, in Å from it.", "atoms": ["Al 0.000 0.000 0.000", "O 1.060 1.051 1.173", "O 0.533 -0.901 -1.594", "O -1.350 -1.195 0.740", "O 1.089 -1.480 0.906", "O 0.513 1.637 -1.176", "O -1.426 1.290 0.839", "Zr 2.372 -0.215 2.238", "Zr 2.308 2.345 -0.175", "O -2.028 -1.903 -1.809", "O 0.573 -0.811 3.237", "Zr -0.195 -2.543 2.227", "Zr -2.668 -0.252 2.126", "Zr -0.190 2.672 2.180", "O 3.196 0.668 -1.233", "Zr 2.284 -2.742 -0.077", "Zr 2.256 -0.300 -2.790", "Zr -2.799 2.529 -0.077", "Zr -0.259 -2.613 -2.775", "Zr -0.240 2.594 -2.800"]}, "notes_on_the_results": {"doubts": ["Deep in B the defect shifted 1 of the rows beside it by over a third of a reversal.", "Band 3 has more humps than its images resolve, so a lower form or path may have been missed.", "Band 2 has a well on its way. Between its images the highest climbs, upwards and downwards, are 1.15 and 0.48 eV in r²SCAN+rVV10, while the other values count only its top and its ends."]}, "run_times": ["r²SCAN+rVV10 relaxation of the unit cell in our DFT code, with starts or steps proposed by the learned potential PET-MAD, and its Berry phases (12 atoms): 42 s on 8 vCPUs (AMD EPYC).", "r²SCAN+rVV10 relaxations and elastic bands of a clean wall in our DFT code, with starts or steps proposed by the learned potential PET-MAD and a rough term for long-range fields (84 atoms): 971 s on 16 vCPUs (AMD EPYC).", "r²SCAN+rVV10 single points in our DFT code, with a search for lower electronic states, 3 runs (84 to 168 atoms): 196 to 1,117 s each on 16 vCPUs (AMD EPYC, Intel Xeon).", "r²SCAN+rVV10 relaxations and elastic bands of the clean wall in the defect's cell, in our DFT code, with starts or steps proposed by the learned potential PET-MAD (168 atoms): 1,750 s on 16 vCPUs (AMD EPYC).", "r²SCAN+rVV10 relaxations of the defect with the wall at one place, in our DFT code, with starts or steps proposed by the learned potential PET-MAD, 6 runs (167 atoms): 190 to 320 s each on 16 vCPUs (AMD EPYC, Intel Xeon).", "r²SCAN+rVV10 relaxations in our DFT code, where the defect's forms at the wall's places differed, from each other's, 2 runs (167 atoms): 532 to 668 s each on 16 vCPUs (Intel Xeon).", "a search by the learned potential PET-MAD for forms of the defect with one anion moved far, and r²SCAN+rVV10 relaxations in our DFT code of any low ones, 6 runs (167 atoms): 191 to 289 s each on 16 vCPUs (AMD EPYC, AMD EPYC 9R45, Intel Xeon).", "r²SCAN+rVV10 elastic bands of one step of the wall, in our DFT code, with starts or steps proposed by the learned potential PET-MAD, 3 runs (167 atoms): 1,819 to 2,864 s each on 16 vCPUs (AMD EPYC, AMD EPYC 9755, Intel Xeon).", "r²SCAN relaxation of the unit cell in our DFT code, with starts or steps proposed by the learned potential PET-MAD, and its Berry phases (12 atoms): 49 s on 8 vCPUs (AMD EPYC).", "r²SCAN single points in our DFT code, with a search for lower electronic states, 2 runs (167 to 168 atoms): 416 to 2,399 s each on 16 vCPUs (AMD EPYC, AMD EPYC 9755).", "PBEsol relaxation of the unit cell in our DFT code, with starts or steps proposed by the learned potential PET-MAD, and its Berry phases (12 atoms): 51 s on 8 vCPUs (AMD EPYC).", "PBEsol single points in our DFT code, with a search for lower electronic states, 2 runs (167 to 168 atoms): 216 to 366 s each on 16 vCPUs (AMD EPYC 9755, Intel Xeon).", "LDA relaxation of the unit cell in our DFT code, with starts or steps proposed by the learned potential PET-MAD, and its Berry phases (12 atoms): 42 s on 8 vCPUs (AMD EPYC).", "LDA single points in our DFT code, with a search for lower electronic states, 2 runs (167 to 168 atoms): 222 to 437 s each on 16 vCPUs (AMD EPYC, AMD EPYC 9755).", "HSE06 relaxation of the unit cell in our DFT code, with starts or steps proposed by the learned potential PET-MAD (12 atoms): 51 s on 8 vCPUs (AMD EPYC).", "HSE06 single points in our DFT code, with a search for lower electronic states, 2 runs (167 to 168 atoms): 2,705 to 5,217 s each on 16 vCPUs (AMD EPYC)."]}